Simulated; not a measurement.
{"subject": "Diffusion of one Ir adatom on graphene", "series": ["Adatoms on graphene, in which the adatom changes", "Ir adatoms on free-standing monolayers, in which the monolayer changes"], "substrate": "The cell has C₅₀ and one adatom, in 12.27 × 12.27 Å at 60°, and is 15.5 Å high. The sheet is free-standing, with no atom held, and its unstrained r²SCAN+rVV10 lattice constant is 2.455 Å. The clean slab was relaxed in each semilocal method, also from one random shake, which found nothing lower by over 0.02 eV.", "method": {"r²SCAN+rVV10": "Plane-wave PAW in the DFT code, with a cutoff of 570 eV (the middle of a smooth one), 4 × 4 k-points centred on Γ, Gaussian smearing of 0.05 eV extrapolated to zero, and a dipole correction. Spin is collinear, with a free moment. Each site and saddle is converged to 0.03 eV/Å on DFT's own forces, and each saddle's DFT curvature along its path is negative or nearly zero, unless a doubt says otherwise. Forces had an SCF tolerance of 1e-6 eV an atom, which is looser than the default. Each energy had the default, and the program's search for lower electronic states.", "rev-vdW-DF2": "Converged in the same way at its own lattice constant (+0.4%), with a cutoff of 420 eV. r²SCAN+rVV10's points didn't give its barriers, so it had a search of its own, from those paths.", "PBEsol": "Converged in the same way at its own lattice constant (+0.2%), with a cutoff of 420 eV. r²SCAN+rVV10's points didn't give its barriers, so it had a search of its own, from those paths.", "search": "The learned potential PET-MAD-S v1.6.0 and then PET-OMAD-S v1.0.0, corrected to this case's 13 r²SCAN+rVV10 points, proposed the structures. From 4 unlike places it found 1 site and traced 1 path between sites. Exchange with the surface's atoms isn't covered. Every energy here is DFT's, but which sites a saddle joins, and the stability of each point in other directions, rest on that corrected potential.", "left_out": "The energies have no zero-point or thermal part, and no spin–orbit coupling. The cell is neutral, and the surface has no defects but those named."}, "known_errors": ["Against 87 measured barriers on flat faces, mostly of metals, r²SCAN+rVV10's median error is 26% (0.08 eV), more often too high than too low, which misses our mark of 20%. Between cases that share an adatom or a substrate and differ by over 0.1 eV, it has the right order in 169 of 186 pairs, with a mean error of 47% of the mean difference. The measurements have errors too, and those of different laboratories sometimes differ severalfold. Only 9 of them aren't on metals (Ge(001), Si(001), TiO2(110), graphene), and there the median error is 31% (0.09 eV), or 26% in PBEsol.", "Against 26 measured adsorption energies of metal atoms, nearly all on metals, r²SCAN+rVV10's median error is 26% (0.53 eV; always guessing the measured median gives 15%), and it binds too strongly in 21. That misses our mark of 10%.", "A harder search from other starts, begun on another potential, was made for 10 random cases of this sort. It changed 1 of 8 barriers by over 0.03 eV (+0.03 eV), and 1 more had a value in only one of the searches. Rearranged structures are only met by chance, and it met one over 0.1 eV below the usual search's lowest in none of those cases. In one its lowest site was 0.4 eV (15%) higher.", "In 5 random cases on sheets, a wider cell changed barriers by a mean of 0.01 eV (2% of their mean size) and at most 0.02 eV, and adsorption energies by a mean of 0.03 eV (1% of their mean size) and at most 0.08 eV. In 1 case the larger cell gave no barrier."], "meanings": "An adsorption energy is from the clean slab and the free atom, and is negative where the atom binds. A barrier for hopping is the highest saddle on the lowest route that was found from the adatom's lowest site to a copy of it, less that site's energy. A structure counts as rearranged, and not as a site, if an atom of the slab has left its place, or if the adatom lies over 2 Å below where it would touch the slab from above (by covalent radii).", "energies_eV": {"barrier for hopping, in the easiest direction": {"r²SCAN+rVV10": 0.09, "rev-vdW-DF2": 0.037, "PBEsol": 0.061}, "adsorption energy": {"r²SCAN+rVV10": -1.177, "rev-vdW-DF2": -1.52, "PBEsol": -1.88}}, "agreement_between_methods": ["The barrier for hopping spans 0.053 eV among these 3 methods, or 85% of their mean size.", "The adsorption energy spans 0.703 eV among these 3 methods, or 46% of their mean size.", "They agree on the sign of each energy that more than one of them gives."], "rates_per_second": {"about": "At 25, 100, 250 and 400 °C, for crossing one copy of that saddle from the site that its barrier counts from, by transition-state theory with no tunnelling or recrossing. Every method takes r²SCAN+rVV10's prefactors, which treat the adatom alone, on a held slab, as a quantum harmonic oscillator. The prefactors haven't been checked against measurements, and an error of 0.1 eV in a barrier changes a rate 49-fold at 25 °C and 5.6-fold at 400 °C.", "hopping, in the easiest direction": {"prefactor": "1.3e12, 1.3e12, 1.3e12, 1.3e12 (from vibrations of 0.9, 1.9 and 5.1 THz at the site, and 1.5 and 4.9 THz across the saddle)", "note": "The barrier is under 3 kT from 25 °C in rev-vdW-DF2 and PBEsol, and from 100 °C in r²SCAN+rVV10. The motion is then no longer by separate hops, and the rate is only a scale.", "r²SCAN+rVV10": "3.9e10, 7.8e10, 1.7e11, 2.7e11", "rev-vdW-DF2": "3.0e11, 4.1e11, 5.6e11, 6.8e11", "PBEsol": "1.2e11, 1.9e11, 3.3e11, 4.5e11", "fastest_over_slowest": "7.9, 5.2, 3.2, 2.5"}}, "routes_in_r²SCAN+rVV10": {"barrier for hopping, in the easiest direction": "Routes of this height span the whole plane. On the corrected potential one of them has 2 moves, of 1.2 and 1.2 Å, and advances by (-2.5, 0.0) Å."}, "sites_and_saddles_in_r²SCAN+rVV10": {"lowest site": {"place": "a bond's middle", "nearest_neighbours_A": "2 C at 2.06", "height_over_the_clean_slab's_outermost_atom_A": 2.18, "most_displaced_atom_of_the_slab": "C, by 0.25 Å", "adatom's_Bader_charge_e": 0.1, "adatom's_Hirshfeld_moment_muB": 1.02, "cell's_moment_muB": 1.0, "change_in_the_work_function_eV": -0.11, "atoms_around_the_adatom_A": "Ir 0.00 0.00 0.00; C 0.62 0.37 -1.93; C -0.63 -0.36 -1.93; C 1.86 -0.36 -2.08; C -0.62 -1.80 -2.08; C 0.61 1.80 -2.08; C -1.87 0.37 -2.08; C 1.84 -1.77 -2.16; C 0.61 -2.48 -2.16; C -0.62 2.49 -2.16; C -1.85 1.78 -2.16; C 3.07 0.35 -2.15; C -1.85 -2.49 -2.14; C 1.84 2.49 -2.14; C -3.08 -0.35 -2.14; C 3.07 1.78 -2.16; C -3.08 -1.77 -2.15"}, "saddle of the hop": {"energy_over_the_lowest_site_eV": 0.09, "place": "0.6 Å from the site above C", "nearest_neighbours_A": "1 C at 2.02, 2 C at 2.23", "height_over_the_clean_slab's_outermost_atom_A": 2.01, "most_displaced_atom_of_the_slab": "C, by 0.15 Å", "adatom's_Bader_charge_e": 0.12, "adatom's_Hirshfeld_moment_muB": 0.85, "cell's_moment_muB": 1.0, "change_in_the_work_function_eV": -0.1, "adatom's_rough_share_of_the_motion_along_the_path": 0.87, "atoms_around_the_adatom_A": "Ir 0.00 0.00 0.00; C -0.57 0.33 -1.91; C 0.69 1.03 -1.86; C -0.55 -1.11 -1.86; C 1.92 0.31 -1.97; C 0.69 -1.82 -1.97; C -1.81 1.05 -2.00; C 1.92 -1.11 -2.04; C 0.68 2.46 -1.93; C -1.79 -1.82 -1.93; C -1.79 2.45 -2.02; C -3.02 0.32 -2.02; C -0.55 3.16 -1.99; C -3.01 -1.10 -1.99; C 0.68 -3.23 -2.00; C 3.14 1.03 -2.00; C 1.90 3.16 -1.95; C -1.78 -3.23 -1.96; C 3.14 -1.81 -2.07"}}, "in_the_other_searches": {"rev-vdW-DF2": {"lowest site": {"place": "a bond's middle", "nearest_neighbours_A": "2 C at 2.07", "size_of_the_adatom's_moment_muB": 0.87}, "saddle of the easiest hop": {"place": "0.7 Å from the site above C", "nearest_neighbours_A": "1 C at 2.03, 2 C at 2.21", "size_of_the_adatom's_moment_muB": 0.7}}, "PBEsol": {"lowest site": {"place": "0.6 Å from a hexagon's centre", "nearest_neighbours_A": "1 C at 2.02, 2 C at 2.16", "size_of_the_adatom's_moment_muB": 0.68}, "saddle of the easiest hop": {"place": "a bond's middle", "nearest_neighbours_A": "2 C at 2.03", "size_of_the_adatom's_moment_muB": 0.81}}}, "clean_surface": {"work_function_eV": {"r²SCAN+rVV10": 4.27, "rev-vdW-DF2": 4.4, "PBEsol": 4.31}}, "free_atom": {"moment_muB": {"r²SCAN+rVV10": 3.0, "rev-vdW-DF2": 3.0, "PBEsol": 3.0}}, "run_times": ["r²SCAN+rVV10 scan of a sheet's lattice constant in the DFT code (2 atoms): 6 s on 8 vCPUs (AMD EPYC).", "r²SCAN+rVV10 relaxation of a clean slab (50 atoms): 67 s on 16 vCPUs (AMD EPYC).", "search for sites and paths on the learned potential PET-MAD-S v1.6.0 (51 atoms): 71 s on 8 vCPUs (AMD EPYC).", "r²SCAN+rVV10 single points that steer the search in the DFT code, 3 runs (51 atoms): 165 to 452 s each on 16 vCPUs (AMD EPYC, AMD EPYC 9R45, Intel Xeon).", "search for sites and paths on the learned potential PET-OMAD-S v1.0.0, corrected to the DFT points so far, 7 runs (51 atoms): 60 to 147 s each on 8 vCPUs (AMD EPYC, Intel Xeon).", "r²SCAN+rVV10 points that settle a minimum, and its search for lower states, in the DFT code (51 atoms): 495 s on 16 vCPUs (Intel Xeon).", "r²SCAN+rVV10 points that settle a saddle, and its search for lower states, in the DFT code (51 atoms): 372 s on 16 vCPUs (AMD EPYC).", "r²SCAN+rVV10 single point of a clean slab, with the search for lower states, in the DFT code (50 atoms): 67 s on 16 vCPUs (AMD EPYC).", "r²SCAN+rVV10 states of a free atom in the DFT code (1 atoms): 242 s on 8 vCPUs (AMD EPYC).", "r²SCAN+rVV10 single points for the adatom's vibrations in the DFT code, 2 runs (51 atoms): 242 to 417 s each on 16 vCPUs (AMD EPYC, Intel Xeon 6975P-C).", "rev-vdW-DF2 scan of a sheet's lattice constant in the DFT code (2 atoms): 8 s on 8 vCPUs (AMD EPYC).", "rev-vdW-DF2 relaxation of a clean slab, 2 runs (50 atoms): 6 to 47 s each on 16 vCPUs (AMD EPYC).", "rev-vdW-DF2 single point of a clean slab, with the search for lower states, in the DFT code (50 atoms): 43 s on 16 vCPUs (AMD EPYC).", "rev-vdW-DF2 states of a free atom in the DFT code (1 atoms): 164 s on 8 vCPUs (AMD EPYC).", "rev-vdW-DF2 points that settle a minimum, and its search for lower states, in the DFT code (51 atoms): 183 s on 16 vCPUs (AMD EPYC 9755).", "rev-vdW-DF2 points that settle a saddle, and its search for lower states, in the DFT code, 3 runs (51 atoms): 139 to 262 s each on 16 vCPUs (AMD EPYC, Intel Xeon).", "rev-vdW-DF2 single points that steer the search in the DFT code (51 atoms): 71 s on 16 vCPUs (Intel Xeon).", "PBEsol scan of a sheet's lattice constant in the DFT code (2 atoms): 5 s on 8 vCPUs (AMD EPYC).", "PBEsol relaxation of a clean slab, 2 runs (50 atoms): 5 to 38 s each on 16 vCPUs (AMD EPYC).", "PBEsol single point of a clean slab, with the search for lower states, in the DFT code (50 atoms): 46 s on 16 vCPUs (AMD EPYC).", "PBEsol states of a free atom in the DFT code (1 atoms): 30 s on 8 vCPUs (AMD EPYC).", "PBEsol points that settle a minimum, and its search for lower states, in the DFT code, 2 runs (51 atoms): 192 to 269 s each on 16 vCPUs (AMD EPYC, Intel Xeon).", "PBEsol points that settle a saddle, and its search for lower states, in the DFT code, 2 runs (51 atoms): 205 to 248 s each on 16 vCPUs (AMD EPYC, Intel Xeon).", "PBEsol single points that steer the search in the DFT code (51 atoms): 102 s on 16 vCPUs (Intel Xeon)."]}